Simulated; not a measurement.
{"material": "amorphous Nd₂O₃ on monolayer MoTe₂", "family": "amorphous insulators on monolayer channels", "design": {"channel": "MoTe2", "host": "Nd", "guest": null, "share": 0.5, "nitrogen": 0}, "what": "one periodic stack of amorphous Nd₂O₃ and monolayer MoTe₂, with two interfaces", "formula": "Mo12Nd50H8O79Te24", "method": "A stack is periodic, with one perfect trigonal prismatic sheet of 12 formula units between the two faces of a film of the insulator. The film was melted and quenched alone by the learned potential PET-MAD, with every mass set to 25 u, and four hydrogens on each face, which extra anions balance (two H₂O in an oxide). Restraints kept it within 21 Å, the anions apart, and each hydrogen on an anion near its face. That potential, with D3's dispersion, laid the sheet on the film and set the stack's height. Then r²SCAN+rVV10 relaxed its atoms for up to about eight steps at Γ, and r²SCAN at one other k-point lined up the sheet and the film's middle by the potentials at their atoms. The insulator's edges are medians over 6 cells of the glass alone, which PET-MAD quenched and r²SCAN relaxed. They are from PBE0 with 1/ε∞ of exact exchange, in one snapshot of PET-MAD's zero-point and 300 K vibrations. The sheet is cut from the 2H crystal, as r²SCAN+rVV10 relaxes that. Its edges are the free sheet's in HSE06, each moved as spin–orbit coupling moves r²SCAN's. The code is our DFT code, but for the crystal, the spin–orbit shifts and the glass's ε∞, which are VASP's.", "check_against_measurements": {"summary": "This method failed its check, against 20 barriers for holes by photoemission on MoS₂ and WS₂ of one or more layers. A change of insulator was 1.31 eV off (root mean square), where 0.5 was allowed and predicting no change gives 1.28. The values were 1.0 eV off, and the worst, one each of TiO₂ and ZnO, 2.5 eV. Three changes of channel on silica were 0.95 eV off, against 0.57. Six conduction edges by internal photoemission were from 0.4 eV too low to 1.4 eV too high. These figures are from before hydrogen was tethered to the anions in the melt. The channel's gap, which the barrier for electrons subtracts, is unchecked, as are the density, the permittivity and the bonds.", "properties": {}}, "known_limit": "Where our DFT code holds a lanthanide's 4f shell in the core, it uses pslibrary's PAW files with an added f projector. That projector was set by agreement with VASP, so a repeat in VASP isn't wholly independent.", "caveats": ["The barriers rest on the dipoles of the film's faces, which the potential and the assumed amount of hydrogen set, and the standard errors leave that out. The potential feels no long-range field, and nothing keeps a film unpolarised. So a stack's barriers are for the film's middle, between faces whose own can differ by 2 eV. An insulator that is grown on a sheet may meet it quite differently, and its screening of the sheet's gap isn't included.", "A stack has a gap if r²SCAN gives it over 0.3 eV at its one k-point. The others are averaged in, and the mean is unsound if they are the majority.", "The learned potential treated Nd as La. DFT has Nd with its 4f shell in the core, so the edges leave out any 4f levels.", "By our own rule, a cell is partly crystallised if its cations' strongest Bragg peak is over half a perfect crystal's. Glassy ones have 0.15 to 0.4 of it, and some lie between.", "The hybrid's gaps of these glasses can miss those of real films by about 2 eV either way. Silica's is 9.9 eV against a measured 8.9 (Afanas'ev and Stesmans, 2000).", "The quick quench leaves defects in some films, such as molecules of water, or silicon with under four anions."], "this_stack": {"electron_barrier_ev": 3.504, "hole_barrier_ev": 0.074, "r2scan_gap_at_one_k_point_ev": 0.394}, "mean_of_all_stacks": {"electron_barrier_ev": 2.948, "hole_barrier_ev": 0.632, "percent_with_a_gap": 93.75}, "partly_crystallised": false, "strongest_bragg_peak_of_the_cations": 0.336, "closest_pair_across_without_hydrogen": {"atoms": "Te–O", "angstrom": 3.06}, "hydrogens_on_no_anion": 0, "quench_ps": 15.3, "structure_from_learned_potential": {"lattice_angstrom": [[12.271, 0.0, 0.0], [-6.135, 10.627, 0.0], [0.0, 0.0, 26.928]], "sites_fractional": [["Mo", 0.1596, 0.6675, 0.0548], ["Te", 0.8251, 0.329, 0.9865], ["Te", 0.8278, 0.3311, 0.1205], ["Mo", 0.3256, 0.9943, 0.0572], ["Te", 0.9947, 0.6653, 0.987], ["Te", 0.9936, 0.6625, 0.1224], ["Mo", 0.1621, 0.1658, 0.0554], ["Te", 0.8294, 0.8309, 0.9892], ["Te", 0.8283, 0.8314, 0.1216], ["Mo", 0.3319, 0.494, 0.0554], ["Te", 0.9948, 0.1622, 0.9872], ["Te", 0.9942, 0.1654, 0.1216], ["Mo", 0.4941, 0.831, 0.0566], ["Te", 0.1631, 0.4975, 0.9894], ["Te", 0.1608, 0.4961, 0.1159], ["Mo", 0.4931, 0.3303, 0.0559], ["Te", 0.1609, 0.9964, 0.9897], ["Te", 0.1599, 0.9976, 0.1228], ["Mo", 0.6622, 0.664, 0.0555], ["Te", 0.3284, 0.329, 0.9879], ["Te", 0.328, 0.3294, 0.1232], ["Mo", 0.828, 0.9983, 0.0552], ["Te", 0.4944, 0.6629, 0.9908], ["Te", 0.4962, 0.6635, 0.1223], ["Mo", 0.6614, 0.1626, 0.0552], ["Te", 0.3284, 0.8308, 0.9901], ["Te", 0.3258, 0.8282, 0.1234], ["Mo", 0.8296, 0.4981, 0.0541], ["Te", 0.49, 0.1595, 0.9907], ["Te", 0.495, 0.1632, 0.1221], ["Mo", 0.9951, 0.8294, 0.0559], ["Te", 0.6598, 0.4964, 0.9884], ["Te", 0.6631, 0.4975, 0.1215], ["Mo", 0.9893, 0.3256, 0.0531], ["Te", 0.6604, 0.9954, 0.9883], ["Te", 0.6618, 0.9978, 0.1225], ["O", 0.7846, 0.901, 0.4917], ["O", 0.8198, 0.1942, 0.6027], ["Nd", 0.9431, 0.4602, 0.6557], ["O", 0.3762, 0.8435, 0.3457], ["O", 0.2572, 0.8056, 0.5039], ["Nd", 0.0896, 0.9725, 0.779], ["O", 0.6676, 0.9034, 0.8457], ["O", 0.657, 0.6705, 0.4103], ["Nd", 0.2584, 0.6422, 0.5481], ["Nd", 0.5522, 0.6247, 0.6063], ["Nd", 0.4335, 0.2207, 0.82], ["Nd", 0.9448, 0.3205, 0.5374], ["Nd", 0.5805, 0.1198, 0.4578], ["O", 0.3415, 0.508, 0.5772], ["Nd", 0.982, 0.6772, 0.32], ["Nd", 0.3836, 0.3474, 0.5447], ["O", 0.9221, 0.0146, 0.7352], ["Nd", 0.5723, 0.7415, 0.4726], ["Nd", 0.1812, 0.8482, 0.6751], ["Nd", 0.038, 0.2365, 0.7691], ["O", 0.6679, 0.3352, 0.4626], ["O", 0.2137, 0.2397, 0.6049], ["O", 0.8569, 0.4648, 0.3566], ["Nd", 0.5845, 0.4557, 0.4348], ["O", 0.8174, 0.6, 0.471], ["Nd", 0.8781, 0.8448, 0.6581], ["O", 0.5942, 0.0063, 0.6437], ["Nd", 0.6627, 0.0828, 0.8456], ["O", 0.4631, 0.6935, 0.7904], ["O", 0.3119, 0.5881, 0.6995], ["Nd", 0.8763, 0.0933, 0.4396], ["O", 0.1362, 0.8048, 0.7996], ["Nd", 0.2144, 0.4093, 0.6474], ["Nd", 0.0635, 0.4549, 0.8613], ["Nd", 0.2437, 0.873, 0.8711], ["O", 0.2554, 0.0342, 0.7284], ["O", 0.6327, 0.7037, 0.8934], ["O", 0.3535, 0.0274, 0.42], ["O", 0.5744, 0.1353, 0.3325], ["O", 0.2843, 0.7924, 0.6104], ["Nd", 0.7987, 0.0878, 0.6771], ["Nd", 0.2985, 0.9648, 0.5563], ["O", 0.1648, 0.545, 0.3817], ["O", 0.6863, 0.2627, 0.684], ["Nd", 0.9355, 0.6499, 0.7737], ["O", 0.4228, 0.5551, 0.3326], ["O", 0.3613, 0.8539, 0.7188], ["O", 0.2814, 0.6046, 0.2227], ["O", 0.4072, 0.0904, 0.6365], ["O", 0.7648, 0.1413, 0.5001], ["O", 0.445, 0.4648, 0.668], ["O", 0.0415, 0.7144, 0.403], ["O", 0.4721, 0.2901, 0.7348], ["O", 0.8624, 0.3232, 0.2717], ["O", 0.7699, 0.5658, 0.2706], ["Nd", 0.6434, 0.6434, 0.3263], ["O", 0.2125, 0.286, 0.7231], ["O", 0.8313, 0.4189, 0.5786], ["O", 0.0586, 0.219, 0.5], ["O", 0.5168, 0.0586, 0.5359], ["Nd", 0.6517, 0.5607, 0.8435], ["Nd", 0.5047, 0.075, 0.7164], ["O", 0.5665, 0.4227, 0.3468], ["Nd", 0.3019, 0.643, 0.3098], ["O", 0.1444, 0.3637, 0.2818], ["Nd", 0.7025, 0.987, 0.56], ["O", 0.2917, 0.1411, 0.5237], ["O", 0.0896, 0.463, 0.6003], ["O", 0.5265, 0.7772, 0.563], ["Nd", 0.0595, 0.0594, 0.5571], ["O", 0.8575, 0.0892, 0.346], ["Nd", 0.6224, 0.2102, 0.6002], ["Nd", 0.0049, 0.0123, 0.3262], ["O", 0.135, 0.8942, 0.2877], ["Nd", 0.3011, 0.3417, 0.3276], ["O", 0.8616, 0.7922, 0.8209], ["O", 0.6419, 0.5982, 0.7604], ["O", 0.9537, 0.3033, 0.709], ["O", 0.4525, 0.414, 0.8317], ["Nd", 0.6342, 0.9828, 0.3383], ["O", 0.2363, 0.6706, 0.8604], ["Nd", 0.0498, 0.4378, 0.2277], ["O", 0.7772, 0.4627, 0.8311], ["Nd", 0.9066, 0.8041, 0.4407], ["O", 0.6293, 0.9617, 0.4199], ["O", 0.6565, 0.8074, 0.677], ["O", 0.8232, 0.4977, 0.7178], ["O", 0.8955, 0.2568, 0.8278], ["O", 0.0113, 0.5161, 0.7939], ["O", 0.9917, 0.8167, 0.7189], ["O", 0.0905, 0.5885, 0.282], ["O", 0.5881, 0.1788, 0.791], ["O", 0.1441, 0.2865, 0.3812], ["O", 0.07, 0.9382, 0.4921], ["O", 0.9353, 0.3111, 0.4275], ["Nd", 0.4501, 0.7962, 0.6582], ["O", 0.0907, 0.9276, 0.6156], ["Nd", 0.2293, 0.6551, 0.7638], ["Nd", 0.3127, 0.1972, 0.6726], ["O", 0.3632, 0.3501, 0.4529], ["O", 0.8783, 0.7994, 0.3401], ["Nd", 0.3518, 0.0221, 0.3368], ["O", 0.2399, 0.0514, 0.8436], ["O", 0.0076, 0.011, 0.4056], ["O", 0.3541, 0.6478, 0.4638], ["O", 0.2394, 0.1283, 0.3435], ["Nd", 0.9882, 0.3364, 0.3437], ["O", 0.6094, 0.2655, 0.88], ["O", 0.0852, 0.516, 0.4926], ["Nd", 0.7504, 0.5366, 0.5515], ["O", 0.0836, 0.6414, 0.7009], ["O", 0.4487, 0.935, 0.8622], ["Nd", 0.917, 0.4952, 0.439], ["Nd", 0.2179, 0.1165, 0.4408], ["Nd", 0.6988, 0.347, 0.3057], ["O", 0.5987, 0.8038, 0.2855], ["O", 0.5641, 0.3747, 0.5943], ["Nd", 0.25, 0.7546, 0.4255], ["Nd", 0.6911, 0.8383, 0.7673], ["O", 0.7517, 0.6408, 0.6248], ["O", 0.6826, 0.0368, 0.7527], ["Nd", 0.3969, 0.4852, 0.7573], ["Nd", 0.4573, 0.7465, 0.8695], ["Nd", 0.1954, 0.4268, 0.4456], ["O", 0.8708, 0.9925, 0.6071], ["Nd", 0.6289, 0.4524, 0.6891], ["O", 0.188, 0.4298, 0.8065], ["O", 0.5765, 0.5629, 0.52], ["Nd", 0.7983, 0.3247, 0.7656], ["H", 0.5961, 0.8061, 0.2498], ["H", 0.1476, 0.8927, 0.2524], ["H", 0.3412, 0.5914, 0.2044], ["H", 0.7735, 0.5814, 0.2353], ["H", 0.7255, 0.3901, 0.8539], ["H", 0.6077, 0.2803, 0.915], ["H", 0.6829, 0.7926, 0.8841], ["H", 0.8694, 0.8242, 0.8542]]}, "structure_after_r2scan": {"lattice_angstrom": [[12.271, 0.0, 0.0], [-6.135, 10.627, 0.0], [0.0, 0.0, 26.928]], "sites_fractional": [["Mo", 0.1283, 0.6353, 0.0518], ["Te", 0.7931, 0.2962, 0.9821], ["Te", 0.7946, 0.2969, 0.118], ["Mo", 0.2974, 0.9635, 0.0521], ["Te", 0.9625, 0.632, 0.9837], ["Te", 0.9603, 0.6287, 0.1191], ["Mo", 0.1288, 0.1346, 0.0508], ["Te", 0.7966, 0.7974, 0.9833], ["Te", 0.7947, 0.7978, 0.1192], ["Mo", 0.2981, 0.4621, 0.0517], ["Te", 0.9612, 0.1289, 0.9827], ["Te", 0.9616, 0.1308, 0.1181], ["Mo", 0.4567, 0.7937, 0.052], ["Te", 0.1281, 0.464, 0.9864], ["Te", 0.1255, 0.461, 0.115], ["Mo", 0.4582, 0.2944, 0.0507], ["Te", 0.1275, 0.9624, 0.9859], ["Te", 0.128, 0.9648, 0.1173], ["Mo", 0.6297, 0.6365, 0.051], ["Te", 0.2951, 0.2973, 0.9829], ["Te", 0.2953, 0.2961, 0.1188], ["Mo", 0.7989, 0.9632, 0.051], ["Te", 0.4599, 0.6292, 0.9847], ["Te", 0.4619, 0.6306, 0.1189], ["Mo", 0.6283, 0.1336, 0.0507], ["Te", 0.2943, 0.7977, 0.9851], ["Te", 0.2943, 0.797, 0.1204], ["Mo", 0.7988, 0.4633, 0.0504], ["Te", 0.4596, 0.1284, 0.9839], ["Te", 0.4624, 0.1315, 0.1185], ["Mo", 0.9581, 0.7937, 0.0522], ["Te", 0.6293, 0.4674, 0.9855], ["Te", 0.6291, 0.4647, 0.116], ["Mo", 0.9548, 0.2909, 0.0499], ["Te", 0.628, 0.9625, 0.9854], ["Te", 0.6287, 0.9642, 0.1166], ["O", 0.7793, 0.911, 0.4932], ["O", 0.8359, 0.2141, 0.6057], ["Nd", 0.9415, 0.4495, 0.6523], ["O", 0.3293, 0.8302, 0.3515], ["O", 0.2857, 0.8253, 0.5056], ["Nd", 0.0964, 0.9656, 0.7785], ["O", 0.6824, 0.8887, 0.8421], ["O", 0.6525, 0.6726, 0.4179], ["Nd", 0.2647, 0.6555, 0.5507], ["Nd", 0.565, 0.6437, 0.6151], ["Nd", 0.4345, 0.2175, 0.8134], ["Nd", 0.9578, 0.3301, 0.5375], ["Nd", 0.5905, 0.1321, 0.4553], ["O", 0.3558, 0.5272, 0.5765], ["Nd", 0.9924, 0.6898, 0.3328], ["Nd", 0.4001, 0.364, 0.5522], ["O", 0.9338, 0.0179, 0.7331], ["Nd", 0.5709, 0.729, 0.4853], ["Nd", 0.1906, 0.8539, 0.6762], ["Nd", 0.0425, 0.2368, 0.7616], ["O", 0.6847, 0.3433, 0.4377], ["O", 0.2257, 0.256, 0.6056], ["O", 0.8941, 0.4812, 0.3646], ["Nd", 0.5913, 0.4675, 0.4415], ["O", 0.8113, 0.6027, 0.4775], ["Nd", 0.8986, 0.8665, 0.6583], ["O", 0.6055, 0.0224, 0.642], ["Nd", 0.6795, 0.0695, 0.8313], ["O", 0.4735, 0.6928, 0.7841], ["O", 0.3385, 0.6069, 0.6929], ["Nd", 0.8839, 0.1059, 0.4424], ["O", 0.1451, 0.8031, 0.7954], ["Nd", 0.2302, 0.4254, 0.6437], ["Nd", 0.0805, 0.4564, 0.8512], ["Nd", 0.2637, 0.8725, 0.8623], ["O", 0.2657, 0.0389, 0.7315], ["O", 0.6236, 0.684, 0.8923], ["O", 0.3747, 0.0682, 0.425], ["O", 0.5738, 0.146, 0.3299], ["O", 0.2928, 0.8106, 0.6109], ["Nd", 0.8023, 0.0891, 0.6752], ["Nd", 0.3174, 0.9837, 0.5555], ["O", 0.183, 0.5503, 0.3833], ["O", 0.694, 0.2698, 0.6839], ["Nd", 0.9439, 0.6496, 0.7673], ["O", 0.4386, 0.5801, 0.3185], ["O", 0.3678, 0.8644, 0.7183], ["O", 0.2694, 0.6074, 0.2173], ["O", 0.4221, 0.1059, 0.6365], ["O", 0.7738, 0.1564, 0.5032], ["O", 0.4528, 0.4628, 0.6635], ["O", 0.0404, 0.7164, 0.4154], ["O", 0.4733, 0.2854, 0.7303], ["O", 0.8618, 0.3213, 0.2844], ["O", 0.7782, 0.5722, 0.2888], ["Nd", 0.6534, 0.6612, 0.3354], ["O", 0.2179, 0.2951, 0.7168], ["O", 0.8415, 0.4287, 0.5742], ["O", 0.0705, 0.2321, 0.5048], ["O", 0.5272, 0.0821, 0.535], ["Nd", 0.6435, 0.5469, 0.8359], ["Nd", 0.5106, 0.0875, 0.713], ["O", 0.5651, 0.4401, 0.3556], ["Nd", 0.2908, 0.6456, 0.3109], ["O", 0.1575, 0.3993, 0.2882], ["Nd", 0.7184, 0.9992, 0.5597], ["O", 0.2983, 0.1567, 0.5285], ["O", 0.0994, 0.473, 0.6002], ["O", 0.5403, 0.7936, 0.568], ["Nd", 0.0782, 0.0791, 0.5601], ["O", 0.8974, 0.1208, 0.3491], ["Nd", 0.6382, 0.2187, 0.5986], ["Nd", 0.0233, 0.0231, 0.3367], ["O", 0.1375, 0.904, 0.2991], ["Nd", 0.3162, 0.3653, 0.3332], ["O", 0.8562, 0.7751, 0.8136], ["O", 0.639, 0.5915, 0.7547], ["O", 0.9477, 0.2992, 0.7083], ["O", 0.4445, 0.4065, 0.8241], ["Nd", 0.6893, 0.042, 0.331], ["O", 0.2471, 0.6689, 0.8568], ["Nd", 0.0392, 0.4443, 0.2374], ["O", 0.7895, 0.4766, 0.8246], ["Nd", 0.9176, 0.8157, 0.4474], ["O", 0.6682, 0.0234, 0.4105], ["O", 0.6704, 0.8229, 0.6745], ["O", 0.8301, 0.5, 0.7129], ["O", 0.9021, 0.2535, 0.8237], ["O", 0.0194, 0.5179, 0.7886], ["O", 0.0012, 0.8198, 0.7166], ["O", 0.089, 0.6094, 0.2811], ["O", 0.6002, 0.185, 0.7902], ["O", 0.166, 0.304, 0.3882], ["O", 0.0796, 0.9477, 0.4993], ["O", 0.9562, 0.3266, 0.4368], ["Nd", 0.4584, 0.8168, 0.6552], ["O", 0.1174, 0.9672, 0.625], ["Nd", 0.2376, 0.6565, 0.7559], ["Nd", 0.3033, 0.1882, 0.6708], ["O", 0.3745, 0.3696, 0.4623], ["O", 0.8898, 0.8082, 0.3535], ["Nd", 0.3569, 0.0319, 0.3441], ["O", 0.248, 0.0483, 0.8439], ["O", 0.0205, 0.0266, 0.416], ["O", 0.3607, 0.6493, 0.4697], ["O", 0.2494, 0.1468, 0.3443], ["Nd", 0.0061, 0.354, 0.3533], ["O", 0.5974, 0.3038, 0.8772], ["O", 0.0977, 0.5364, 0.4947], ["Nd", 0.7608, 0.5545, 0.5591], ["O", 0.0927, 0.6421, 0.6974], ["O", 0.4677, 0.9328, 0.8594], ["Nd", 0.9166, 0.5022, 0.4474], ["Nd", 0.232, 0.1393, 0.4468], ["Nd", 0.7058, 0.364, 0.3305], ["O", 0.6542, 0.8486, 0.2962], ["O", 0.5848, 0.3832, 0.5944], ["Nd", 0.2446, 0.7422, 0.4306], ["Nd", 0.6947, 0.8236, 0.7616], ["O", 0.7634, 0.6626, 0.6278], ["O", 0.6836, 0.0261, 0.7505], ["Nd", 0.4014, 0.4827, 0.7502], ["Nd", 0.4679, 0.743, 0.8607], ["Nd", 0.2043, 0.4338, 0.4538], ["O", 0.885, 0.0105, 0.6073], ["Nd", 0.6315, 0.4428, 0.6856], ["O", 0.1999, 0.4387, 0.7957], ["O", 0.5871, 0.5736, 0.5288], ["Nd", 0.806, 0.3324, 0.7631], ["H", 0.5915, 0.808, 0.2706], ["H", 0.152, 0.881, 0.2665], ["H", 0.3202, 0.5684, 0.2122], ["H", 0.7938, 0.5867, 0.2538], ["H", 0.7479, 0.4119, 0.85], ["H", 0.5714, 0.2966, 0.9113], ["H", 0.677, 0.7709, 0.879], ["H", 0.8621, 0.8124, 0.8458]]}, "definitions": "The barrier for holes is the channel's valence edge less the insulator's, and that for electrons is the insulator's conduction edge less the channel's. By our own rule, the glass's valence edge passes over one filled level for every 20 anions, which in oxides usually puts it 0.2 to 0.7 eV under the highest, and with nitrogen can put it further. Its conduction edge passes over up to as many empty levels that are spread over fewer than ten atoms.", "run_times": ["r²SCAN and HSE06 on the channel in our DFT code, 2 runs (3 to 12 atoms): 17 to 235 s each on 16 vCPUs (AMD EPYC, Intel Xeon).", "melt, quench and vibrations of the glass with PET-MAD, 6 runs (95 atoms): 1,860 to 2,078 s each on 4 vCPUs (AMD EPYC).", "r²SCAN relaxation of the glass in our DFT code, 6 runs (95 atoms): 143 to 691 s each on 16 vCPUs (AMD EPYC, Intel Xeon).", "levels of the glass in our DFT code, once with HSE06 and twice with dielectric-dependent PBE0, 6 runs (95 atoms): 255 to 420 s each on 16 vCPUs (AMD EPYC, Intel Xeon).", "melt and quench of the film with PET-MAD, 16 runs (137 atoms): 1,646 to 2,741 s each on 4 vCPUs (AMD EPYC).", "relaxation of the sheet on the film with PET-MAD and D3, 16 runs (173 atoms): 263 to 683 s each on 4 vCPUs (AMD EPYC, Intel Xeon).", "r²SCAN+rVV10 relaxation of the stack in our DFT code, 16 runs (173 atoms): 135 to 342 s each on 16 vCPUs (AMD EPYC, Intel Xeon)."]}